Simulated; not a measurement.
{"formula": "Ba3InS4Cl", "space_group": "I4/mcm", "property": "relaxed structure and ground state", "method": {"name": "vdW-DF-cx", "program": "VASP 6.6.1", "in_general": "The crystal is relaxed with density functional theory in VASP, a plane-wave PAW code, using vdW-DF-cx, a nonlocal van der Waals functional, with spin. DFT starts from a learned potential's guess (PET-MAD or PET-OMat) where that lies near the starting structure, and from the starting structure too where the guess goes far. A few collinear magnetic orders are tried wherever a moment survives, and the relaxation keeps the starting symmetry unless such an order lowers it. All this is at 0 K, for perfectly ordered crystals, without zero-point energy, spin–orbit coupling or a Hubbard U. VASP gives the energies, forces and stresses, and our own optimiser moves the atoms and the cell, with the stress corrected for the finite cutoff."}, "values": {"volume_Å3_per_atom": 27.25, "density_g_per_cm3": 4.68, "formation_energy_eV_per_atom": -1.931, "band_gap_eV": 2.75, "least_direct_gap_eV": 2.9, "magnetic_order": "none"}, "structure": {"cell": {"a": 8.266, "c": 14.356}, "sites": [["Ba", "4a", 0, 0, 0.25], ["Ba", "8h", 0.152, 0.652, 0], ["In", "4b", 0, 0.5, 0.25], ["S", "16l", 0.1614, 0.6614, 0.3579], ["Cl", "4c", 0, 0, 0]], "relaxed_in": "vdW-DF-cx", "starting_structure": "a measured one from the Crystallography Open Database", "before_relaxation": {"space_group": "I4/mcm", "cell": {"a": 8.361, "c": 14.381}, "sites": [["Ba", "4a", 0, 0, 0.25], ["Ba", "8h", 0.1543, 0.6543, 0], ["In", "4b", 0, 0.5, 0.25], ["S", "16l", 0.1579, 0.6579, 0.3578], ["Cl", "4c", 0, 0, 0]]}}, "measured": ["Measured at an unlisted temperature: a = 8.361 Å and c = 14.381 Å (Pan et al., Journal of Solid State Chemistry, 2014; COD 1562238). The relaxed volume is 2.4% smaller. In the measured cell, the relaxed fractional coordinates put every atom within 0.05 Å of its measured place."], "notes_on_the_results": {"notes": ["Relaxed Ba₃InS₄Cl: space group I4/mcm, 18 atoms in the primitive cell, 27.25 Å³ per atom, 4.68 g/cm³", "Neighbours: Ba1 has 8 S at 3.47 Å and 2 Cl at 3.59 Å. Ba2 has 6 S (2 at 2.99 and 4 at 3.30 Å) and 2 Cl at 3.14 Å. In has 4 S at 2.44 Å [InS₄ tetrahedron, angles 101 to 114°]. S has 1 In at 2.44 Å and 5 Ba (1 at 2.99, 2 at 3.30 and 2 at 3.47 Å). Cl has 6 Ba (4 at 3.14 and 2 at 3.59 Å). The shortest Ba–Ba distance is 3.55 Å.", "Formation energy: −1.931 eV per atom, from bcc Ba (space group Im-3m), tetragonal In (space group I4/mmm), orthorhombic S₈ (space group Fddd) and Cl₂ molecules.", "Magnetism: no moments survive from a start with parallel spins.", "Band gap (vdW-DF-cx): 2.75 eV, indirect, from Γ to the zone-boundary point k = (0, 0, 1). The least direct gap is 2.90 eV, at the zone-boundary point k = (0, 0, 1). Here k is in the reciprocal axes of the conventional cell."]}, "run_times": {"this_calculation": ["VASP, vdW-DF-cx single point, 2 runs (18 atoms): 74 s (16 k-points, spin-polarised, light settings) and 86 s (75 k-points) on 32 vCPUs (AMD EPYC).", "The learned potential PET-OMat, finite-difference Hessian to precondition DFT's relaxation (18 atoms): 13 s on 4 vCPUs (AMD EPYC).", "VASP, vdW-DF-cx relaxation (18 atoms, 16 k-points, 4 steps): 3.0 min on 32 vCPUs (AMD EPYC).", "VASP, vdW-DF-cx single point with band energies (18 atoms, 3×3×3 k-mesh, bands at 57 k-points): 4.0 min on 32 vCPUs (AMD EPYC).", "Together these used 5.1 vCPU-hours."]}}